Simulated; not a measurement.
{"formula": "La2Ni2Zn", "space_group": "C2/c", "property": "relaxed structure and formation energy", "method": {"name": "r²SCAN", "program": "dft", "known_error": "On alloys and other crystals with few anions or none in our tests, it missed measured formation enthalpies by 0.05 eV per atom and volumes by 1.5% on average. Its competing phases and elements may have used any of our builds. Put on one zero, their energies agreed within 0.13 meV per atom in nine of ten, but about one magnetic run in fifty ended in another state."}, "notes": ["A learned potential took the relaxation's first steps, and DFT finished it. No distortion of lower symmetry was looked for, except any that an order of spins or orbitals brings, so the crystal may be unstable against one.", "The hull is built from a list of measured and predicted phases of these elements, in the same method. Most of those were relaxed by a learned potential and then loosely by DFT, which in a few left the potential's cell as it was.", "In our tests the cohesive energies of 22 transition metals missed by 0.4 eV per atom on average, and a compound carries its elements' errors in proportion.", "The states at the Fermi level are averaged over about 0.1 eV.", "The formation energy is relative to double hcp La, ferromagnetic fcc Ni and hcp Zn."], "structure": {"cell": {"a": 9.543, "b": 5.566, "c": 7.952, "beta": 105.48}, "sites": [["La", "8f", 0.1467, 0.1597, 0.1473], ["Ni", "8f", 0.1348, 0.3605, 0.5076], ["Zn", "4e", 0, 0.6433, 0.25]], "relaxed_in": "r²SCAN", "before_relaxation": {"source": "a calculated one from the Alexandria database", "space_group": "C2/c", "cell": {"a": 9.68, "b": 5.577, "c": 7.983, "beta": 105.49}, "sites": [["La", "8f", 0.1467, 0.1567, 0.1469], ["Ni", "8f", 0.1371, 0.3588, 0.5081], ["Zn", "4e", 0, 0.6439, 0.25]]}}, "values": {"formation_energy_eV_per_atom": -0.322, "energy_above_hull_meV_per_atom": 0, "cohesive_energy_eV_per_atom": 4.05, "band_gap_eV": 0.0, "states_at_fermi_level_per_eV_per_atom": 0.66, "unenhanced_sommerfeld_coefficient_mJ_per_K2_per_mol_of_atoms": 1.55, "density_g_per_cm3": 7.52, "volume_Å3_per_atom": 20.35, "magnetic_order": "none", "dimensions_of_bonding": 3, "is_polar": false, "nearest_neighbours_Å": {"Ni–Ni": 2.55, "Ni–Zn": 2.59, "La–Ni": 2.87}, "neighbours": {"La": "6 Ni at 2.87 to 3.16 Å, 4 Zn at 3.24 to 3.39 Å and 5 La (2 at 3.55, 1 at 3.58 and 2 at 3.60 Å)", "Ni": "2 Ni at 2.55 and 2.98 Å, 2 Zn at 2.59 and 2.63 Å and 6 La at 2.87 to 3.16 Å", "Zn": "4 Ni (2 at 2.59 and 2 at 2.63 Å) and 8 La at 3.24 to 3.39 Å [distorted icosahedron]"}, "lowest_mixture_of_other_formulas": [{"formula": "La3Ni4Zn2", "space_group": "C2/m", "share_of_atoms": 0.548, "formation_energy_eV_per_atom": -0.342, "structure_is_from": "OQMD"}, {"formula": "LaNi", "space_group": "Cmcm", "share_of_atoms": 0.243, "formation_energy_eV_per_atom": -0.264, "structure_is_from": "the Materials Project"}, {"formula": "La11Ni4Zn9", "space_group": "Cmmm", "share_of_atoms": 0.209, "formation_energy_eV_per_atom": -0.332, "structure_is_from": "Alexandria"}], "energy_above_that_mixture_meV_per_atom": -1}, "notes_on_the_results": {"notes": ["Another structure of this formula, one from the Materials Project in space group Immm, lies 4 meV per atom above the crystal, which counts as a tie, and has nearly the same volume.", "No lower state came from starting with parallel or opposed spins."]}, "run_times": {"relaxation_and_ground_state": ["The learned potential PET-OMat, first guess at the structure, which DFT may not use (10 atoms): 10 s on 4 vCPUs (AMD EPYC).", "r²SCAN single point, 2 runs (10 atoms): 15 s (48 k-points, spin-polarised) and 19 s (192 k-points, light settings) on 4 vCPUs (AMD EPYC).", "r²SCAN single point, 9 runs: from 12 s to 23 s (both of those: 10 atoms, 192 k-points, spin-polarised, light settings) on 16 vCPUs (AMD EPYC), summing to 2.3 min.", "r²SCAN relaxation (10 atoms, 200 k-points, 6 steps): 18 s on 16 vCPUs (AMD EPYC).", "r²SCAN single point with band energies (10 atoms, 240 k-points, bands at 297 k-points): 14 s on 16 vCPUs (AMD EPYC).", "Together these used 49 vCPU-minutes."]}}